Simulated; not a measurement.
{"formula": "Ba11Nb6S28", "space_group": "P1", "property": "effective masses", "method": {"name": "r²SCAN+rVV10 without spin–orbit coupling or phonons, as the bare bands' conductivity masses, averaged over each edge's carriers at 300 K", "program": "The DFT code and BoltzTraP2 26.3.1", "known_error": "We have no test on bands as narrow as its holes', whose masses depend strongly on the functional, and whose real carriers often hop as small polarons, while in our tests the electrons' masses of 12 semiconductors were 8% off HSE06's."}, "notes": ["A carrier's mass is the harmonic mean over directions.", "The distance to the next band is the least at one k-point, among the states within 0.1 eV of the edge.", "A density-of-states mass gives the effective density of states at 300 K, and can lie under the conductivity mass where a band isn't parabolic.", "Coordinates of k are in the reciprocal axes of the conventional cell."], "caution": "The crystal's structure or ground state is in some doubt; see the notes after the results.", "values": {"electron_mass_mₑ": 0.9, "electron_masses_by_direction_mₑ": {"at 4° from a": 0.6, "at 3° from b": 0.83, "at 2° from the normal to the ab plane": 2.2}, "electron_density_of_states_mass_mₑ": 0.87, "effective_density_of_conduction_states_at_300_K_per_cm3": 2e+19, "conduction_bottom_at": "Γ", "distance_to_the_next_conduction_band_eV": 0.27, "hole_mass_mₑ": 3.1, "hole_masses_by_direction_mₑ": {"at 3° from the normal to the bc plane": 1.4, "at 3° from c": 4.7, "at 4° from the normal to the ac plane": 13}, "hole_density_of_states_mass_mₑ": 2.6, "effective_density_of_valence_states_at_300_K_per_cm3": 1.1e+20, "valence_top_at": "zone-boundary point k = (0, 0.5, −0.5)", "distance_to_the_next_valence_band_eV": 0.05}, "structure": {"cell": {"a": 6.812, "b": 12.003, "c": 14.406, "alpha": 97.83, "beta": 100.73, "gamma": 90.82}, "sites": [["Ba", "1a", 0, 0, 0], ["Ba", "1a", 0.0969, 0.6539, 0.0177], ["Ba", "1a", 0.1412, 0.3847, 0.2222], ["Ba", "1a", 0.2425, 0.7427, 0.4054], ["Ba", "1a", 0.3408, 0.4448, 0.609], ["Ba", "1a", 0.418, 0.8092, 0.8014], ["Ba", "1a", 0.512, 0.2163, -0.0015], ["Ba", "1a", 0.6646, 0.8635, 0.2193], ["Ba", "1a", 0.7283, 0.2413, 0.4026], ["Ba", "1a", 0.8513, 0.9389, 0.6201], ["Ba", "1a", 0.9383, 0.3017, 0.7953], ["Nb", "1a", 0.1758, 0.047, 0.2643], ["Nb", "1a", 0.2649, 0.1038, 0.4984], ["Nb", "1a", 0.4151, 0.1164, 0.7305], ["Nb", "1a", 0.6663, 0.5441, 0.2847], ["Nb", "1a", 0.8167, 0.6101, 0.5193], ["Nb", "1a", 0.9018, 0.61, 0.7556], ["S", "1a", 0.1091, 0.6959, 0.6115], ["S", "1a", 0.0833, 0.1897, 0.6085], ["S", "1a", 0.1351, 0.8702, 0.1751], ["S", "1a", 0.1788, 0.3902, 0.0038], ["S", "1a", 0.1881, 0.0657, 0.8214], ["S", "1a", 0.2223, 0.5575, 0.8105], ["S", "1a", 0.2328, 0.2428, 0.3971], ["S", "1a", 0.3454, 0.9464, 0.6067], ["S", "1a", 0.345, 0.1362, 0.1724], ["S", "1a", 0.3941, 0.6281, 0.2104], ["S", "1a", 0.4528, 0.3074, 0.7922], ["S", "1a", 0.4641, 0.9961, 0.3825], ["S", "1a", 0.498, 0.4989, 0.4166], ["S", "1a", 0.5123, 0.9337, 0.0161], ["S", "1a", 0.5867, 0.1775, 0.5947], ["S", "1a", 0.6177, 0.687, 0.6362], ["S", "1a", 0.6391, 0.3682, 0.2031], ["S", "1a", 0.5671, 0.7596, 0.0046], ["S", "1a", 0.7369, 0.5426, 0.8579], ["S", "1a", 0.6951, 0.0545, 0.8178], ["S", "1a", 0.7344, 0.7481, 0.4193], ["S", "1a", 0.8348, 0.449, 0.6222], ["S", "1a", 0.8597, 0.1148, 0.2108], ["S", "1a", 0.9642, 0.2682, 0.0129], ["S", "1a", 0.9129, 0.6278, 0.2196], ["S", "1a", 0.9496, 0.8016, 0.831], ["S", "1a", 0.9826, 0.4918, 0.4129], ["S", "1a", 0.9939, 0.9854, 0.4049]], "relaxed_in": "r²SCAN+rVV10", "starting_structure": "a calculated one from the Materials Project"}, "ground_state": {"method": "r²SCAN+rVV10", "program": "dft", "energy_above_hull_meV_per_atom": 0, "magnetic_order": "none"}, "notes_on_the_results": {"notes": ["The remaining notes are on the crystal's structure and ground state.", "The crystal's relaxation moved far from the starting structure.", "At its size, the gap in r²SCAN+rVV10 is typically 20 to 40% too narrow, by our tests, and can be under half the real one."]}, "run_times": {"this_property": ["r²SCAN+rVV10 single point with band energies, 5 runs (45 atoms, 24 k-points): from 75 s (bands at 28 k-points) to 9.3 min (bands at 320 k-points) on 16 vCPUs, summing to 22 min.", "BoltzTraP2, band interpolation and Boltzmann transport (45 atoms, 10 bands, 344 irreducible k-points): 3 s on 4 vCPUs (Intel Xeon).", "Together these used 5.8 vCPU-hours."]}}